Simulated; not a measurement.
{"formula": "Rh2SbAs", "space_group": "Pmn2_1", "property": "optical response and colour of a metal", "method": {"name": "r²SCAN", "program": "dft", "known_error": "In our tests on 21 metals, its reflectance near 633 nm missed the measured one by 4 percentage points in the median, but by 19 to 28 in copper, TiN and AuAl₂, and in an earlier test by 38 in VN."}, "notes": ["The spectrum is that of independent particles, without local fields or spin–orbit coupling. The free electrons' damping isn't calculated, but taken as 0.1 eV. The transitions between bands are smeared by 0.1 eV, and their lifetimes, which would smooth peaks and dips, are left out.", "A reflectance is a flat surface's at normal incidence, and the colour is that of its mirror reflection in daylight. They and ε are means over polarisations. The film is free-standing and has that mean ε, and the sunlight is AM1.5G. The sphere is far smaller than the wavelength, and a value for a range is a mean over photon energy.", "The lowest plasmon is taken as the first energy at which ε₁ rises through zero with an ε₂ under 2, or under 5 if that zero is sharp. The strongest peak of energy loss can lie far higher. Over 8 eV ε₁ often grazes zero, so the plasmon can be many eV wide, and another zero could have counted. Its energy hasn't been tested against measurement."], "structure": {"cell": {"a": 3.715, "b": 5.92, "c": 6.221}, "sites": [["Rh", "2a", 0, 0.2303, 0], ["Rh", "2a", 0, 0.7628, 0.109], ["Sb", "2a", 0, 0.5513, 0.7173], ["As", "2a", 0, 0.0534, 0.391]], "relaxed_in": "r²SCAN", "starting_structure": "a calculated one from the Open Quantum Materials Database"}, "values": {"unscreened_plasma_energy_of_free_electrons_eV": 3.26, "least_unscreened_plasma_energy_over_polarisations_eV": 2.47, "polarisation_of_plasmon_and_onset": "along a", "lowest_plasmon_eV": 20.07, "interband_onset_eV": null, "reflectance_percent": {"450 nm": 47, "550 nm": 51, "633 nm": 52, "650 nm": 52}, "permittivity_at_633_nm": {"ε1": 7.9, "ε2": 22}, "interband_ε2": {"0.5 eV": 40, "0.75 eV": 30, "1 eV": 20, "1.25 eV": 23, "1.5 eV": 20, "2 eV": 22, "3 eV": 14, "5 eV": 14}, "colour_CIELAB": {"L*": 77, "a*": 0, "b*": 5, "C*": 5}, "sunlight_absorbed_by_an_opaque_piece_percent": 49, "daylight_through_a_10_nm_film_percent": 22, "width_of_hyperbolic_range_eV": 0.0, "absorption_of_a_small_sphere_in_water_um2_per_um3": {"400 to 700 nm": 13, "700 to 1350 nm": 4.8}, "mean_interband_ε2_from_800_to_2500_nm": 26}, "ground_state": {"method": "r²SCAN", "program": "dft", "energy_above_hull_meV_per_atom": 35, "magnetic_order": "none"}, "notes_on_the_results": {"notes": ["The free electrons' plasma energy is 3.26 eV (3.7 along a, 2.5 along b and 3.5 along c). The plasmon is given for light polarised along a, where the crystal conducts best. That polarisation's ε₁ first rises through zero at 1.05 eV, but with an ε₂ of 24 that is too damped to count as a plasmon. The lowest zero that is sharp, or has little loss, is the plasmon at 20.07 eV.", "For light polarised along a, the ε₂ of the transitions between bands is already over 1 at 0.3 eV, the lowest energy that is looked at, so no onset is given. A clear window, in which it stays under 1 just above the plasmon, is looked for only where the plasmon lies under 5 eV.", "At 633 nm, depending on the polarisation, it reflects 55% along a, 47% along b and 55% along c, a contrast of 8 points.", "The absorption of a small sphere of it in water has no strong, clear peak between 0.5 and 5 eV, but rises to 35 μm² per μm³ by 5 eV. The sphere's plasmon needs ε₁ near −3.5 and a small ε₂.", "From 0.32 eV to 1.05 eV, ε₁ is negative for one polarisation and positive for another, and that is the widest of several such stretches. But to count as hyperbolic it has to be larger in size than ε₂ in both, and no such range is 0.05 eV wide. Within that stretch it comes nearest at 0.48 eV, where ε is −27 + 71i along a, 27 + 35i along b and −33 + 39i along c."]}, "run_times": {"this_property": ["r²SCAN single point with independent-particle optics (8 atoms, 450 k-points, 225-point k-mesh for the optics, 126 bands, k·p interpolation between the k-points): 1.8 min on 4 vCPUs (AMD EPYC)."]}}